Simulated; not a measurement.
{"formula": "Cu(C4H4N2)(SCN)", "space_group": "P2_1", "property": "second-order optical susceptibility", "method": {"name": "r²SCAN perturbation theory to third order, for the electrons at low frequency with the ions held, on the structure from r²SCAN+rVV10", "program": "The DFT code, with our own scripts for the figures over directions", "known_error": "In our tests on CdTe, ZnGeP₂, GaAs and ZnO, whose gaps in r²SCAN are under 1.5 eV, the largest entries were 1.2, 1.2, 1.35 and 3.2 times those measured with infrared light (ZnO's by Zu et al., arXiv:2304.14532), and a smaller entry was far rougher."}, "notes": ["The response has local fields but no excitons, and keeps r²SCAN's own gap, which is about 1.5 eV on its k-mesh, though a mesh can miss the band edges.", "d is half of χ⁽²⁾, in Voigt's notation with x along a, y along b and z normal to both. Symmetry, and Kleinman's at low frequency, gives the entries that aren't listed, and all change sign in the inverted crystal.", "A powder's d is Kurtz and Perry's root mean square over orientations, which ignores phase matching. The largest d is a size, without its sign.", "The remaining notes are on the crystal's structure and ground state.", "r²SCAN+rVV10 puts Cu's and Ag's filled d levels too high, so such a compound's gap is typically 0.6 to 1.1 eV too narrow, and can close."], "values": {"powder_d_pm_per_V": 11.6, "largest_d_with_pump_and_harmonic_polarised_alike_pm_per_V": 21.7, "light_polarised_for_that_d": "along b", "d_pm_per_V": {"d22": -21.7, "d23": 14.5, "d16": 2.25, "d14": 0.68}, "refractive_indices_for_light_polarised": {"at θ = 73° from z and φ = 0° from x": 1.712, "at θ = 17° from z and φ = 180° from x": 1.924, "along b": 2.182}, "miller_ratio_pm_per_V": 0.53}, "structure": {"cell": {"a": 3.695, "b": 10.457, "c": 8.198, "beta": 98.17}, "sites": [["Cu", "2a", 0.2016, 0, 0.0967], ["C", "2a", 0.1078, 0.8489, 0.5483], ["C", "2a", 0.194, 0.7192, 0.5462], ["C", "2a", 0.2881, 0.2895, 0.0848], ["C", "2a", 0.3052, 0.6728, 0.404], ["C", "2a", 0.3201, 0.7581, 0.2753], ["N", "2a", 0.1264, 0.928, 0.4229], ["N", "2a", 0.2335, 0.8818, 0.2854], ["N", "2a", 0.2443, 0.1789, 0.097], ["H", "2a", 0.019, 0.893, 0.6557], ["H", "2a", 0.1707, 0.6583, 0.6508], ["H", "2a", 0.3812, 0.5738, 0.3914], ["H", "2a", 0.403, 0.7285, 0.1595], ["S", "2a", 0.3452, 0.4447, 0.0697]], "relaxed_in": "r²SCAN+rVV10", "starting_structure": "a measured one from the Crystallography Open Database"}, "ground_state": {"method": "r²SCAN+rVV10", "program": "dft", "energy_above_hull_meV_per_atom": 309, "magnetic_order": "none"}, "notes_on_the_results": {"notes": ["Miller's ratio is the powder's d over the cube of the mean linear susceptibility. The run bounds its own numerical error at 0.02 pm/V in an entry of d.", "The CN groups and groups that contain hydrogen are held in one orientation here. In a real crystal such groups often turn or are disordered, which can average their share of the effect away. Copper's filled 3d levels lie too high in r²SCAN, which often makes the gap far too narrow, so the electrons' response may be several times too large.", "The remaining notes are on the crystal's structure and ground state.", "Its volume ends 7% smaller than in the measured structure from which it began. The calculation leaves out thermal and zero-point expansion."]}, "run_times": {"this_property": ["r²SCAN DFPT Raman tensors and χ⁽²⁾ with their ground state (28 atoms, 54 k-points, further k-points of its own for the field's response): 2.3 min on 16 vCPUs (Intel Xeon)."]}}